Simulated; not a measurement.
{"step": "HCOOH* → COOH* + H*", "covered_by": "PhEt*, 3 in the cell, or 1.8 a nm²", "abbreviations": {"PhEt": "ethylbenzene, C8H10"}, "face": "Ru(10-15)", "about": "Part of a network of reactions for the thermal atomic layer deposition of Ru on itself. The slab was cut from the crystal at rev-vdW-DF2's lattice (a = 2.711, c = 4.276 Å), and is 7.2 Å thick, with its lowest 50% of atoms held. It has narrow (0001) terraces, between steps of both close-packed sorts. In rev-vdW-DF2's tests of this slab with Cl, CO and an adatom, a finer k-mesh than the energies' moved an energy of adsorption by up to 0.01 eV (0.6%), a wider cell (where the site was the same) by 0.01 eV (0.6%), and more held layers by 0.13 eV (7.0%), where the percentages are of those energies' mean size.", "method": "Plane-wave PAW DFT in our DFT code. rev-vdW-DF2 made the structures and vibrations, from starts that learned potentials proposed, and r²SCAN+rVV10, optB88-vdW and RPBE are single points on those structures. optB88-vdW is close kin to rev-vdW-DF2, so their agreement shows little. RPBE has no dispersion, so it binds large fragments too weakly, to the slab and to each other. A star marks what is adsorbed. Energies are electronic, with no zero-point energy unless they say so. PET-MAD ran with D3 dispersion. The slab is Ru100, with its lowest 50 atoms held, in a cell of 1.69 nm² by 25 Å, with a dipole correction. Its k-mesh is 2×2 shifted for structures and 2×2 shifted for energies, which are extrapolated from a Gaussian smearing of 0.2 eV. Each energy had a search for lower electronic states. rev-vdW-DF2's also tested for a magnet, and the other methods have spin only where it found one. In a bond or a structure the slab's atoms are marked (s) and the layer's (l), and z is from the slab's highest atom under the layer alone. Atoms count as bonded within 1.22 times the sum of their covalent radii plus 0.1 Å, and hollows of different stacking aren't told apart. Wavenumbers are with the slab held still, so by the reduced mass the stretch of a bond to one of its atoms is too low, by up to about half where that atom is much the lighter. The layer is held still too, so the stretch of a heavy atom's bond to one of its light atoms can be several times too low. The layer's copies are spectators, and whatever the equation names is added to them. Every structure has that same count, which stay whole on the slab but are arranged anew, and its energy is taken against the layer alone, as its own search arranged it, which needn't be the lowest way. What is added can squeeze the spectators into the rest of a small cell, which can cost more than on a wide face at this coverage. Only a metal atom that is added, bare or in a complex, may bond to spectators, and not if one of its ligands is their like. Any other bond to one counts as another species, and so as another step. Whether such a layer would form, or last at a process's temperature, isn't tested here. Each reactant and product is at its lowest found, in a cell of its own with the whole layer.", "the_layer_alone_in_rev-vdW-DF2": {"copies_by_their_bonds": {"C to 1 Ru (×6)": 2, "C to 1 Ru (×5)": 1}}, "search": "The learned potential PET-MAD began 18 scans and 40 guesses with the bonds half made, tried tops in 64 further arrangements of the spectators, and refined the lowest. DFT tried 4 of its lowest paths, and a lower one may exist. Moves between sites, of the spectators too, are taken to be faster than the step.", "known_errors": ["Against 15 barriers of small molecules on Ru, Rh, Ir and NiAl, derived from measurements (three are those of functionals that match molecular beams, one of them RPBE), the mean absolute error was 0.41 eV (46% of the mean size) in rev-vdW-DF2, 0.50 (55%) in r²SCAN+rVV10, 0.35 (39%) in optB88-vdW and 0.16 (18%) in RPBE. On average rev-vdW-DF2 put the 7 from the gas 0.56 eV (77%) too low, the 5 splittings on the surface 0.29 eV (31%) too low and the 3 recombinations 0.28 eV (22%) too high. In rev-vdW-DF2, 29 differences between them of over 0.2 eV (0.87 on average) were 58% off, and 86% had the right sign. So rev-vdW-DF2 missed our pass mark (0.2 eV and 25%, with differences under 50% off and 85% right in sign). RPBE met it. Trends between faces are barely tested. No measured case had a halogen, a precursor or a large ligand, or was on Mo or a silicide.", "That check is of clean faces. Among spectators only two values were checked, water's binding among O on Ru and CO's barrier to burning among O on Rh (with 0.44 of a layer, against the measured 0.5), and the mean absolute error was 0.18 eV (20% of the mean size) in rev-vdW-DF2, 0.33 (37%) in r²SCAN+rVV10, 0.18 (21%) in optB88-vdW and 0.27 (30%) in RPBE. These are too few for a pass.", "A lower arrangement may exist. A fragment that is no step's reactant has seldom had such a start.", "Of 161 random states and tops on covered faces, a search twice as long from another seed found one lower by over 0.1 eV for 29 (18%), by 1.12 eV at most, and only a higher one for 25. It found one for 1 of the 2 that had none.", "In 14 random cases with no spin in the narrower cells, VASP's r²SCAN+rVV10 gave the saddles' heights over their two ends within 0.008 eV of this program's on average (1.0% of their mean size), and 0.04 eV at worst."], "outcome": "The top is a saddle that was converged on DFT's forces, with a negative curvature along its mode. DFT relaxations from its two sides gave the structures before and after it. Those could stop at 0.05 eV/Å, so either may be a shelf and no true minimum. The saddle's mode hardly changes the reacting C–H distance, so it's mainly another motion, such as a turn, a slide or an approach to the slab.", "top_above_the_reactants_eV": {"covered": {"rev-vdW-DF2": 0.13, "r²SCAN+rVV10": 0.23, "optB88-vdW": 0.16, "RPBE": -0.18, "range": "0.41 eV, 234% of their mean size (0.10 eV without RPBE)"}, "clean": {"rev-vdW-DF2": 0.19, "r²SCAN+rVV10": 0.24, "optB88-vdW": 0.19, "RPBE": 0.16}}, "top_above_the_free_molecule_eV": {"covered": {"rev-vdW-DF2": -1.1, "r²SCAN+rVV10": -1.24, "optB88-vdW": -1.11, "RPBE": -0.5, "range": "0.74 eV, 75% of their mean size (0.14 eV without RPBE)", "signs": "agree"}, "clean": {"rev-vdW-DF2": -1.11, "r²SCAN+rVV10": -1.36, "optB88-vdW": -1.1, "RPBE": -0.37}}, "top_above_the_products_eV": {"covered": {"rev-vdW-DF2": 0.77, "r²SCAN+rVV10": 0.87, "optB88-vdW": 0.77, "RPBE": 0.7, "range": "0.17 eV, 22% of their mean size (0.10 eV without RPBE)"}, "clean": {"rev-vdW-DF2": 0.73, "r²SCAN+rVV10": 0.79, "optB88-vdW": 0.72, "RPBE": 0.81}}, "reaction_energy_eV": {"covered": {"rev-vdW-DF2": -0.64, "r²SCAN+rVV10": -0.64, "optB88-vdW": -0.61, "RPBE": -0.88, "range": "0.27 eV, 39% of their mean size (0.03 eV without RPBE)", "signs": "agree"}, "clean": {"rev-vdW-DF2": -0.53, "r²SCAN+rVV10": -0.54, "optB88-vdW": -0.53, "RPBE": -0.65}}, "rise_of_the_top_from_the_clean_face_eV": {"rev-vdW-DF2": 0.01, "r²SCAN+rVV10": 0.11, "optB88-vdW": 0.0, "RPBE": -0.13, "range": "0.24 eV, of values near zero (0.11 eV without RPBE)", "signs": "differ, but only by RPBE's"}, "rates": {"about": "By transition-state theory, at kT/h over the highest in free energy of the top and the two sides, with no tunnelling, diffusion or count of equivalent paths. Where two fragments meet, a constant is per site, and is to be multiplied by both coverages. The adsorbate's atoms vibrate harmonically on a rigid slab, with imaginary modes and those under 50 cm⁻¹ raised to that, which understates the entropy of what is loosely bound. They leave out the layer's own vibrations and the entropy of its arrangements.", "°C": [200, 300, 400], "forward": {"rev-vdW-DF2_zero_point_change_to_the_top_eV": -0.05, "rev-vdW-DF2_prefactor_over_the_top_at_300_°C_per_s": "6.6e+12", "log10_rate_constant_per_s": {"rev-vdW-DF2": [11.9, 12.1, 12.2], "r²SCAN+rVV10": [10.8, 11.2, 11.5], "optB88-vdW": [11.6, 11.8, 12.0], "RPBE": [13.0, 13.1, 13.1], "range": [2.2, 1.9, 1.6], "range_without_RPBE": [1.1, 0.9, 0.7]}}, "backward": {"rev-vdW-DF2_zero_point_change_to_the_top_eV": 0.06, "rev-vdW-DF2_prefactor_over_the_top_at_300_°C_per_s": "5.3e+12", "log10_rate_constant_per_s": {"rev-vdW-DF2": [3.9, 5.5, 6.6], "r²SCAN+rVV10": [2.8, 4.6, 5.8], "optB88-vdW": [3.9, 5.5, 6.5], "RPBE": [2.5, 4.3, 5.7], "range": [1.4, 1.2, 0.9], "range_without_RPBE": [1.1, 0.9, 0.8]}}, "from_the_gas": {"about": "Of an ideal gas that is trapped at every collision, and then either leaves or takes this step, on 15 sites a nm². It assumes a free way to where the path begins, which may be a ready hole in the layer, so the real chance may be orders of magnitude lower.", "collisions_per_site_and_s_at_10_Pa": [12000.0, 11000.0, 10000.0], "log10_chance_per_collision_if_the_way_in_is_free": {"rev-vdW-DF2": [0.0, 0.0, 0.0], "r²SCAN+rVV10": [0.0, 0.0, 0.0], "optB88-vdW": [0.0, 0.0, 0.0], "RPBE": [-0.8, -1.2, -1.4], "range": [0.8, 1.2, 1.4], "range_without_RPBE": [0.0, 0.0, 0.0]}}}, "in_rev-vdW-DF2": {"apart": {"HCOOH*": "O to 1 Ru (×2); C to 1 Ru", "H*": "H to 2 Ru", "COOH*": "O to 1 Ru; C to 1 Ru"}, "along_the_path": {"before": {"eV_against_the_top_on_the_structures_mesh": -0.13, "parting_C2–H3_Å": 1.11, "bonded": "O to 1 Ru (×2); C to 2 Ru"}, "top": {"eV_against_the_top_on_the_structures_mesh": 0.0, "parting_C2–H3_Å": 1.16, "bonded": "O to 1 Ru; C to 1 Ru"}, "after": {"eV_against_the_top_on_the_structures_mesh": -0.69, "parting_C2–H3_Å": 2.49, "bonded": "O to 1 Ru; C to 1 Ru; H to 2 Ru"}}, "at_the_top": {"bonds_to_the_slab_Å": {"O1–Ru(s)": [2.04], "C2–Ru(s)": [2.1]}, "own_bonds_Å": {"O1–C2": 1.33, "C2–H3": 1.16, "C2–O4": 1.39, "O4–H5": 0.98}, "bader_charge_e": -0.56, "bader_charges_e": {"O1": -1.08, "C2": 1.0, "H3": 0.01, "O4": -1.05, "H5": 0.55}, "work_function_eV": {"the_layer_alone": 3.6, "with_it": 3.76}, "wavenumbers_cm-1": "158i 50 96 176 216 349 365 600 847 1020 1119 1140 1297 2384 3596", "to_the_nearest_spectators_Å": ["O1–H(l) 2.39", "H5–H(l) 2.73", "O4–H(l) 3.21"], "structure_Å": "O1 0.00 0.00 1.94; C2 -0.49 1.23 1.88; H3 -1.64 1.33 1.93; O4 0.05 2.12 2.81; H5 0.93 1.75 3.04; Ru(s) 0.17 -0.43 -0.05; Ru(s) -1.03 2.00 0.01; H(l) 2.06 -1.20 2.19; H(l) 3.32 1.48 4.33; H(l) 1.98 4.36 4.06"}}, "notes": ["Some of the clean face's values are from a cell of another width.", "On the clean face, the saddle's mode hardly changes the reacting C–H distance, so it's mainly another motion, such as a turn, a slide or an approach to the slab.", "Where a top lies below the reactants or the products, the barrier is only the rise to the higher of those."], "doubts": ["The barrier to getting through the layer from the gas has no estimate here, and may be what limits this step.", "Some of these results are doubtful; see the notes after them."], "notes_on_the_results": {"doubts": ["In rev-vdW-DF2 1 of 4 starts of HCOOH* didn't stay as they were. The lowest of those became COOH* + H*, 0.58 eV below the given state, which may be short-lived.", "In rev-vdW-DF2 1 of 5 starts of HCOOH* on the clean face didn't stay as they were. The lowest of those became COOH* + H*, 0.36 eV below the given state, which may be short-lived."]}, "run_times": ["a search for a fragment's layers with the learned potential PET-MAD (190 atoms): 4,506 s on 16 vCPUs (AMD EPYC).", "anneals by molecular dynamics, and relaxations with a learned potential, and not DFT (154 atoms): 36 s on one shared H100.", "relaxations with a learned potential, and not DFT (154 atoms): 2 s on one shared H100.", "rev-vdW-DF2 relaxation of a slab in our DFT code, 4 runs (154 atoms): 622 to 1,296 s each on 16 vCPUs (AMD EPYC).", "rev-vdW-DF2 single point on a slab in our DFT code, with a search for lower electronic states, 4 runs (154 to 159 atoms): 62 to 994 s each on 16 vCPUs (AMD EPYC).", "a search for a fragment's poses with the learned potential PET-MAD (105 atoms): 786 s on 16 vCPUs (AMD EPYC).", "a search for a step's saddles with the learned potential PET-MAD, 2 runs (105 to 159 atoms): 1,562 to 1,964 s each on 16 vCPUs (AMD EPYC).", "a search for a fragment's poses among spectators with the learned potential PET-MAD (159 atoms): 774 s on 16 vCPUs (AMD EPYC).", "rev-vdW-DF2 search for a saddle and its ends in our DFT code, with the learned potential PET-MAD choosing the steps (159 atoms): 8,113 s on 16 vCPUs (Intel Xeon).", "r²SCAN+rVV10 single point on a slab in our DFT code, with a search for lower electronic states, 2 runs (154 to 159 atoms): 306 to 461 s each on 16 vCPUs (AMD EPYC).", "optB88-vdW single point on a slab in our DFT code, with a search for lower electronic states, 2 runs (154 to 159 atoms): 121 to 313 s each on 16 vCPUs (AMD EPYC, Intel Xeon).", "RPBE single point on a slab in our DFT code, with a search for lower electronic states, 2 runs (154 to 159 atoms): 97 to 196 s each on 16 vCPUs (Intel Xeon).", "rev-vdW-DF2 force constants of an adsorbate by finite differences in our DFT code (159 atoms): 1,362 s on 16 vCPUs (AMD EPYC)."]}